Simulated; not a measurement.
{"formula": "Sr3PtSn3", "space_group": "C2/m", "property": "Bader charges", "method": {"name": "r²SCAN, with Bader's analysis of the density", "program": "our DFT code", "known_error": "In our tests on over 100 crystals, our DFT code's and VASP's mean charges of an element differed by 0.01 e in the median, and by about 0.3 e at most, in perchlorates, where our DFT code's match a calculation with all the electrons."}, "notes": ["Sites are numbered by element in the order of the structure's list, and are given only where an element's atoms differ by 0.05 e or more.", "A Bader charge is not an oxidation state: in a salt it's usually smaller, and in an alloy it also counts how the atoms share the space.", "Our own script averages the atoms' charges, and gives any maximum of the density on a bond between two like atoms of a non-metal or metalloid to those atoms.", "Electrons between the atoms, as in an electride, count as an atom's unless the density has a maximum there.", "The values leave out spin–orbit coupling."], "values": {"mean_charges_e": {"Sr": 1.35, "Pt": -1.5, "Sn": -0.85}, "charges_of_unlike_sites_e": {"Sn1": -0.09, "Sn2": -1.32, "Sn3": -1.14}, "mean_basin_volumes_Å3": {"Sr": 21.2, "Pt": 32.0, "Sn": 38.9}}, "structure": {"cell": {"a": 11.837, "b": 4.826, "c": 15.813, "beta": 109.9}, "sites": [["Sr", "4i", 0.0265, 0, 0.3858], ["Sr", "4i", 0.0994, 0, 0.9193], ["Sr", "4i", 0.2438, 0, 0.2374], ["Pt", "4i", 0.2541, 0, 0.6069], ["Sn", "4i", 0.343, 0, 0.4622], ["Sn", "4i", 0.3882, 0, 0.9218], ["Sn", "4i", 0.4592, 0, 0.7591]], "relaxed_in": "r²SCAN", "starting_structure": "a calculated one from the Alexandria database"}, "ground_state": {"method": "r²SCAN", "program": "our DFT code", "energy_above_hull_meV_per_atom": 14, "magnetic_order": "none"}, "run_times": {"this_property": ["Our DFT code, r²SCAN single point with Bader charges (14 atoms, 240 k-points): 20 s on 16 vCPUs (AMD EPYC)."]}}